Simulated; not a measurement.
{"formula": "Na4CrSbO6", "space_group": "C2", "property": "magnetic ground state among collinear orders", "method": {"name": "r²SCAN+U (U = 1 eV on Cr)", "program": "dft", "known_error": "On oxides and halides with a U in our tests, it told rightly whether a magnet has a net moment or is an antiferromagnet in 158 of 184, missed measured ordered moments by 0.3 μB on average, and gave an order to 10 of 11 that really have none. Its competing phases and elements may have used any of our builds. Put on one zero, their energies agreed within 0.13 meV per atom in nine of ten, but about one magnetic run in fifty ended in another state."}, "notes": ["The moments are spins alone, and a site's is that within a sphere whose radius is about 0.4 of its atom's shortest bond.", "The values with spin–orbit coupling rest on a further run, with no atom moved and the spins started along c. All the others leave it out.", "In our tests on oxides, the gap in r²SCAN with a U missed measured ones by 0.5 eV on average, and was about as often too wide as too narrow."], "caution": "Some of these results are doubtful; see the notes after them.", "values": {"magnetic_order": "antiferromagnetic", "kind_of_order_is_decided_in_this_method": true, "net_moment_μB_per_formula_unit": 0.0, "site_moments_μB": {"Cr": [2.49, -2.49]}, "with_spin_orbit": {"sizes_of_spin_moments_μB": {"Cr": 2.49}}, "without_it_on_the_same_k_points": {"sizes_of_spin_moments_μB": {"Cr": 2.49}}, "list_of_orders": [{"order": "the ground state's order (spins opposed in 2/3 of the Cr–Cr pairs at 5.38 Å, none at 5.68 Å and all at 6.44 Å)", "energy_meV_per_magnetic_atom": -2.4}, {"order": "spins opposed in 2/3 of the Cr–Cr pairs at 5.38 Å, all at 5.68 Å and none at 6.44 Å", "energy_meV_per_magnetic_atom": -2.4}, {"order": "spins opposed in 2/3 of the Cr–Cr pairs at 5.38 Å, all at 5.68 Å and all at 6.44 Å", "energy_meV_per_magnetic_atom": -2.2}, {"order": "spins opposed in 2/3 of the Cr–Cr pairs at 5.38 Å, none at 5.68 Å and none at 6.44 Å", "energy_meV_per_magnetic_atom": -2.2}, {"order": "parallel spins", "energy_meV_per_magnetic_atom": 0}]}, "structure": {"cell": {"a": 5.383, "b": 9.318, "c": 5.676, "beta": 108.78}, "sites": [["Na", "2a", 0, 0, 0], ["Na", "2a", 0, 0.3152, 0], ["Na", "2a", 0, 0.6655, 0], ["Na", "2b", 0, 0.1587, 0.5], ["Cr", "2b", 0, 0.8264, 0.5], ["Sb", "2b", 0, 0.4918, 0.5], ["O", "4c", 0.1991, 0.6571, 0.707], ["O", "4c", 0.2412, 0.474, 0.2938], ["O", "4c", 0.2467, 0.8455, 0.2934]], "relaxed_in": "r²SCAN+U (U = 1 eV on Cr)", "starting_structure": "a calculated one from the Open Quantum Materials Database"}, "ground_state": {"method": "r²SCAN+U", "program": "dft", "energy_above_hull_meV_per_atom": 0}, "notes_on_the_results": {"notes": ["By their coarse meshes of k-points, the list's energies can be several meV off.", "Spins are opposed in 2/3 of the Cr–Cr pairs at 5.38 Å and in none at 5.68 Å. The spins form alternating (110) layers, 4.5 Å apart.", "This is the lowest state found from seven collinear starts. The list's distances and energies, per Cr, are from rougher runs with fewer k-points, on the structure relaxed from parallel spins. With the full k-points, and relaxed only where that promised a gain, this state lies 2.4 meV per Cr below parallel spins. Relaxing this order promised next to no gain, so its structure is the one to which the parallel start relaxed. The list leaves out further states, from 0.0 up."]}}